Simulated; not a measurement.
{"what": "The passage of one Co atom through monolayer 1T-PtSe₂ with two Se vacancies, one in each face and as close as they can be.", "series": ["Metals through monolayer 1T-PtSe₂ with two Se vacancies, one in each face and as close as they can be (the metal changes)", "Co through openings in monolayer 1T-PtSe₂ (the opening changes)", "Co through sheets with two chalcogen vacancies, one in each face and as close as they can be (the sheet changes)"], "method": "Plane-wave PAW DFT in our DFT code, with a smooth cutoff about 570 eV, Gaussian smearing of 0.01 eV, a dipole correction and a search for lower electronic states at each minimum and top. Structures, and every value that names no other method, are from r²SCAN+rVV10 on Γ alone, at its own lattice constant. The values of HSE06+rVV10, rev-vdW-DF2, RPBE are single points at those structures, and not their own minima or saddles. HSE06's rVV10 has our DFT code's own fitted damping. RPBE has no dispersion. Each value under energies includes the change that r²SCAN+rVV10 gave on a Γ-centred 3×3 k-mesh. The periodic cell is neutral, with one guest, and the sheet free-standing, with no substrate, metal film or field. Energies are static, with no zero-point or thermal terms, and with collinear spin and no spin–orbit coupling.", "search": "The learned potential PET-MAD-S 1.6 proposed the structures: it dropped the atom on up to ten spots of each face (or of one, where they're alike) and put it at 16 random places in the sheet, all within 3.4 Å of the defect's middle, and relaxed 10 ways through, of which 2 had their minima relaxed in DFT. The minima and tops given here were then relaxed in r²SCAN+rVV10, with every atom free and the cell fixed, the tops by a climbing elastic band. The atom was also dropped into the widest channel, and straight over the potential's best landing, in r²SCAN+rVV10 itself. The path is the lowest over all those hops, which may be joined through copies by symmetry. Hops that looked far lower than the highest weren't climbed. No path was tried on which the atom stays behind in place of one of the sheet's, so a lower route may exist.", "lab_check": "The barriers are unchecked, as we found no measured one for a metal's passage through a known opening. Against related measurements, mostly on supported sheets or bulk crystals, r²SCAN+rVV10 missed two of our marks. Taking a top under the free atom's energy plus 0.3 eV as passable, it gave 4 of 5 reported outcomes (3 of them inferred with DFT's help), but not the only one that was blocked, Au at bilayer silica. For K on graphene it gave a binding 46% (0.46 eV) stronger, and a height just over 7% lower, than those on graphite, against marks of 25% and 7%. It met our marks on 6 bond lengths in graphene's holes (1.2% off on average; 4 are EXAFS fits of N-doped carbon powders) and on adatoms' sites and magnetism (5 of 6 right, but not Co's site).", "known_errors": "The search can miss a lower path or minimum. A second one, with other random starts and twice the effort, moved 5 of 58 random cases' barriers by over 0.1 eV: one down by 0.4 eV (53%), and four up by 8 to 14%. Another learned potential led DFT to a barrier over 0.1 eV lower in 2 of 27 (by 4 to 5%), and to such a deeper minimum in 1 of 28 (by 7% of its binding). Cells about twice as large moved 10 barriers by 0.05 eV on average (1.5% of their mean, but 45% of the smallest), and their binding energies by up to 7%, though the cases that depend most on the k-mesh weren't among them. In 4 cases VASP, on the same structures, differed by up to 0.02 eV in the barrier (at most 8%) and up to 0.13 eV in the binding energy (29% of that one).", "definitions": "A minimum counts if the guest has pulled none of the sheet's atoms from its place and lies within 4.2 Å of the defect's axis, or else only where no other was found. A landing is the lowest such one that an atom dropped from that side relaxed into, which can lie within the sheet, or at which the proposed paths stopped at over 1.8 Å from the middle on that side, if the way from there has the same top. A barrier is the path's top over that landing, so it leaves out the energy to get away again afterwards. The binding energy is the free atom's and the empty sheet's, less that of the deepest minimum that counts, which needn't lie on the path. A height is over the sheet's middle plane, as that lies about the atom. The solid metal is hcp Co.", "empty_sheet": {"cell": "Pt16Se30", "unstrained_lattice_constant_A": 3.684, "faces_are_alike": true, "widest_straight_channel_radius_to_the_nuclei_A": 2.01, "cell_moment_muB": {"r²SCAN+rVV10": 0.0, "HSE06+rVV10": 0.0, "rev-vdW-DF2": 0.0, "RPBE": 0.0}, "highest_filled_and_lowest_empty_level_from_the_upper_vacuum_eV": {"r²SCAN+rVV10": [-5.62, -4.86], "HSE06+rVV10": [-5.77, -4.76]}, "about": "This is the lowest form that was found from starts near the plain cut. One whose atoms have hopped to other sites could be lower.", "largest_move_as_the_opening_relaxed_A": 0.13}, "free_atom_moment_muB": {"r²SCAN+rVV10": 3.0, "HSE06+rVV10": 3.0, "rev-vdW-DF2": 3.0, "RPBE": 3.0}, "outcome": "In r²SCAN+rVV10 the opening holds the atom 2.3 eV more tightly than the perfect sheet does, so getting away costs more than passing.", "energies": {"barrier_from_above_eV": {"r²SCAN+rVV10": 0.86, "HSE06+rVV10": 0.74, "rev-vdW-DF2": 0.8, "RPBE": 0.65}, "binding_energy_eV": {"r²SCAN+rVV10": 4.57, "HSE06+rVV10": 3.95, "rev-vdW-DF2": 4.19, "RPBE": 3.4}, "top_over_the_free_atom_eV": {"r²SCAN+rVV10": -3.71, "HSE06+rVV10": -3.21, "rev-vdW-DF2": -3.4, "RPBE": -2.75}, "deepest_minimum_over_the_solid_metal_eV": {"r²SCAN+rVV10": 0.32}, "top_over_the_solid_metal_eV": {"r²SCAN+rVV10": 1.18}, "deepest_minimum_over_an_adatom_on_the_perfect_sheet_eV": {"r²SCAN+rVV10": -2.26, "HSE06+rVV10": -2.29, "rev-vdW-DF2": -1.88, "RPBE": -1.71}, "top_over_an_adatom_on_the_perfect_sheet_eV": {"r²SCAN+rVV10": -1.4, "HSE06+rVV10": -1.55, "rev-vdW-DF2": -1.08, "RPBE": -1.06}}, "agreement": {"barrier_from_above": "The 4 functionals span 0.21 eV (24% of r²SCAN+rVV10's value), and agree on the sign.", "binding_energy": "The 4 functionals span 1.17 eV (26% of r²SCAN+rVV10's value), and agree on the sign.", "top_over_the_free_atom": "The 4 functionals span 0.96 eV (26% of r²SCAN+rVV10's value), and agree on the sign."}, "rates": {"about": "log₁₀ of the passages a second of an atom at the upper landing, by Arrhenius's law with an assumed, and not calculated, attempt frequency of 10¹³ per second. It leaves out getting away on the far side, and the atom's leaving by easier ways.", "at_100_C": {"r²SCAN+rVV10": 1.4, "HSE06+rVV10": 3.0, "rev-vdW-DF2": 2.2, "RPBE": 4.2, "spread_in_decades": 2.8}, "at_400_C": {"r²SCAN+rVV10": 6.6, "HSE06+rVV10": 7.5, "rev-vdW-DF2": 7.0, "RPBE": 8.1, "spread_in_decades": 1.6}}, "landing_from_above": {"height_A": 1.13, "nearest_neighbours_A": {"Pt": [2.39, 2.39, 2.44]}, "guest_hirshfeld_moment_muB": 2.24, "guest_bader_charge_e": 0.59, "largest_move_of_a_sheet_atom_A": 0.15, "cell_moment_muB": {"r²SCAN+rVV10": 3.0, "HSE06+rVV10": 3.0, "rev-vdW-DF2": 2.49, "RPBE": 3.0}, "highest_filled_and_lowest_empty_level_from_the_upper_vacuum_eV": {"r²SCAN+rVV10": [-5.14, -4.62], "HSE06+rVV10": [-5.48, -4.54]}}, "top_of_the_path": {"height_A": 1.48, "nearest_neighbours_A": {"Pt": [2.4, 2.5], "Se": [2.58]}, "guest_hirshfeld_moment_muB": 2.14, "guest_bader_charge_e": 0.63, "sheet_bonds_opened": ["Pt–Se from 2.51 to 3.16 Å"], "largest_move_of_a_sheet_atom_A": 0.38, "cell_moment_muB": {"r²SCAN+rVV10": 3.0, "HSE06+rVV10": 1.0, "rev-vdW-DF2": 3.0, "RPBE": 3.0}, "highest_filled_and_lowest_empty_level_from_the_upper_vacuum_eV": {"r²SCAN+rVV10": [-5.26, -4.86], "HSE06+rVV10": [-5.54, -4.82]}, "energy_of_bending_the_sheet_alone_eV": 0.72}, "path": {"about": "From above to below, in r²SCAN+rVV10, without the finer mesh. Energies count from the landing from above, and the images' include the smearing's entropy.", "steps": [{"minimum_eV": 0.0, "height_A": 1.13, "nearest_neighbours_A": {"Pt": [2.39, 2.39, 2.44]}}, {"hop": "climbed", "top_eV": 0.92, "images_height_A": [1.13, 1.42, 1.48, 1.34, 1.1], "images_eV": [0.0, 0.51, 0.92, 0.76, 0.53], "images_cell_moment_muB": [3.0, 3.0, 3.0, 3.0, 3.0]}, {"minimum_eV": 0.53, "height_A": 1.1, "nearest_neighbours_A": {"Se": [2.33, 2.48, 2.58], "Pt": [2.44, 2.63, 2.71]}}, {"hop": "climbed", "top_eV": 0.87, "images_height_A": [1.1, 0.42, 0.03, 0.04, -0.18, -0.12, 0.05], "images_eV": [0.53, 0.87, 0.46, 0.37, 0.51, 0.47, 0.37], "images_cell_moment_muB": [3.0, 3.0, 3.0, 3.0, 3.0, 3.0, 3.0], "its_dips_relaxed": [{"minimum_eV": 0.37, "height_A": 0.05, "nearest_neighbours_A": {"Se": [2.28, 2.33, 2.34, 2.65], "Pt": [2.44, 2.77]}}]}, {"minimum_eV": 0.37, "height_A": 0.05, "nearest_neighbours_A": {"Se": [2.28, 2.33, 2.34, 2.65], "Pt": [2.44, 2.77]}}, {"hop": "climbed", "top_eV": 0.64, "images_height_A": [0.05, -0.0, -0.0, 0.01, -0.05], "images_eV": [0.37, 0.47, 0.64, 0.47, 0.37], "images_cell_moment_muB": [3.0, 3.0, 3.0, 3.0, 3.0]}, {"minimum_eV": 0.37, "height_A": -0.05, "nearest_neighbours_A": {"Se": [2.28, 2.33, 2.34, 2.65], "Pt": [2.44, 2.77]}}, {"hop": "climbed", "top_eV": 0.87, "images_height_A": [-0.05, -0.24, -0.37, -0.07, -0.41, -1.1], "images_eV": [0.37, 0.48, 0.29, 0.4, 0.87, 0.53], "images_cell_moment_muB": [3.0, 3.0, 3.0, 3.0, 3.0, 3.0], "its_dips_relaxed": [{"minimum_eV": 0.08, "height_A": -0.26, "nearest_neighbours_A": {"Se": [2.37, 2.38, 2.41, 2.46], "Pt": [2.38]}}]}, {"minimum_eV": 0.53, "height_A": -1.1, "nearest_neighbours_A": {"Se": [2.33, 2.48, 2.58], "Pt": [2.44, 2.63, 2.71]}}, {"hop": "a copy of another by symmetry", "top_eV": 0.92, "images_height_A": [-1.1, -1.34, -1.48, -1.42, -1.13], "images_eV": [0.53, 0.76, 0.92, 0.51, 0.0], "images_cell_moment_muB": [3.0, 3.0, 3.0, 3.0, 3.0]}, {"minimum_eV": 0.0, "height_A": -1.13, "nearest_neighbours_A": {"Pt": [2.39, 2.39, 2.44]}}], "crosses_this_far_from_the_axis_A": 3.0}, "structures": {"about": "Cartesian positions in Å, from r²SCAN+rVV10, of the guest and of 24 of the sheet's atoms about its way.", "cell": [[14.737, 0.0, 0.0], [-7.368, 12.763, 0.0], [0.0, 0.0, 17.0]], "empty": ["Pt -0.85 1.48 0.00", "Pt -2.74 4.75 0.00", "Se -0.89 3.64 1.27", "Se -2.71 2.59 -1.27", "Pt 0.85 -1.48 0.00", "Se 2.71 -2.59 1.27", "Se 0.89 -3.64 -1.27", "Pt 2.72 1.57 -0.09", "Se 4.52 0.53 1.29", "Se 2.66 -0.51 -1.37", "Pt 0.90 4.73 -0.05", "Se 2.72 3.66 1.29", "Se 0.89 2.56 -1.37", "Se -0.93 5.83 -1.37", "Pt 4.55 -1.58 -0.05", "Se 4.64 2.68 -1.32", "Se 2.77 5.84 -1.33", "Pt -4.55 1.58 0.05", "Se -2.66 0.51 1.37", "Se -4.52 -0.53 -1.29", "Se -4.58 3.72 1.37", "Pt -2.72 -1.57 0.09", "Se -0.89 -2.56 1.37", "Se -2.72 -3.66 -1.29"], "landing_from_above": ["Co 0.88 0.51 1.13", "Pt -0.93 1.61 0.02", "Pt -2.76 4.77 0.00", "Se -0.90 3.77 1.34", "Se -2.82 2.66 -1.35", "Pt 0.92 -1.61 0.02", "Se 2.82 -2.67 1.34", "Se 0.90 -3.77 -1.35", "Pt 2.73 1.57 -0.05", "Se 4.55 0.52 1.31", "Se 2.70 -0.55 -1.34", "Pt 0.91 4.77 -0.03", "Se 2.72 3.68 1.31", "Se 0.87 2.62 -1.35", "Se -0.93 5.84 -1.35", "Pt 4.59 -1.60 -0.03", "Se 4.64 2.68 -1.33", "Se 2.77 5.85 -1.33", "Pt -4.59 1.59 0.03", "Se -2.70 0.54 1.34", "Se -4.53 -0.52 -1.31", "Se -4.60 3.72 1.35", "Pt -2.72 -1.57 0.07", "Se -0.89 -2.61 1.34", "Se -2.72 -3.66 -1.30"], "top_of_the_path": ["Co 0.74 1.82 1.41", "Pt -0.92 1.28 -0.23", "Pt -2.72 4.73 0.06", "Se -0.80 3.89 1.55", "Se -2.74 2.62 -1.30", "Pt 0.84 -1.44 0.01", "Se 2.74 -2.61 1.32", "Se 0.90 -3.62 -1.25", "Pt 2.73 1.59 -0.07", "Se 4.54 0.54 1.31", "Se 2.68 -0.51 -1.33", "Pt 0.92 4.76 -0.04", "Se 2.69 3.67 1.35", "Se 0.87 2.57 -1.41", "Se -0.93 5.81 -1.32", "Pt 4.56 -1.58 -0.03", "Se 4.67 2.69 -1.35", "Se 2.77 5.81 -1.36", "Pt -4.58 1.58 0.02", "Se -2.67 0.50 1.26", "Se -4.57 -0.53 -1.34", "Se -4.59 3.69 1.37", "Pt -2.77 -1.60 0.03", "Se -0.91 -2.55 1.33", "Se -2.71 -3.69 -1.34"]}, "run_times": ["relaxation with r²SCAN+rVV10 in our DFT code (3 atoms): 9 s on 8 vCPUs (AMD EPYC).", "starting structures, relaxed by the learned potential PET-MAD-S 1.6 (46 atoms): 24 s on 4 vCPUs (AMD EPYC).", "r²SCAN+rVV10 relaxations in our DFT code, with searches for lower electronic states, 32 runs (46 to 47 atoms): 107 to 1,539 s each on 16 vCPUs (AMD EPYC, Intel Xeon).", "a search for resting places and paths, by the learned potential PET-MAD-S 1.6 (47 atoms): 661 s on 8 vCPUs (AMD EPYC).", "r²SCAN+rVV10 climbing elastic band in our DFT code, with a search for lower electronic states at its top, 8 runs (47 atoms): 1,405 to 2,915 s each on 16 vCPUs (AMD EPYC).", "single points in our DFT code, with searches for lower electronic states, by r²SCAN+rVV10, rev-vdW-DF2, RPBE, 4 runs (1 to 47 atoms): 358 to 1,430 s each on 16 vCPUs (AMD EPYC).", "HSE06+rVV10 single point in our DFT code, started from r²SCAN+rVV10's, with searches for lower electronic states, 4 runs (1 to 47 atoms): 22 to 85 s each on one H200.", "single points in our DFT code, with searches for lower electronic states, by r²SCAN+rVV10 (46 atoms): 358 s on 16 vCPUs (AMD EPYC).", "r²SCAN+rVV10 relaxation of the solid metal in our DFT code (2 atoms): 17 s on 8 vCPUs (AMD EPYC)."]}